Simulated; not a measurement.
{"formula": "TlPuGeS3", "space_group": "P2_1/m", "property": "band gap", "method": {"name": "HSE06, without phonons or spin–orbit coupling", "program": "dft", "known_error": "We have no test on such magnets, and in our tests on four magnetic dioxides of actinides HSE06 missed the measured gap by 0.3 eV on average."}, "notes": ["Whether the gap is direct is judged in the zone of the magnetic cell, which is 4 times as large as the crystal's primitive cell and folds its bands.", "Spin–orbit coupling, which is left out, may narrow this gap.", "In our tests on 202 insulators with thallium, it took 0.15 eV off the gap in the median, and up to 1.0.", "HSE06 with spin–orbit coupling isn't set up here for magnets.", "The remaining notes are on the crystal's structure and ground state.", "A partly filled 5f shell has several states in r²SCAN, and a calculation can end in one that is up to 0.1 eV per atom above the lowest, with another gap and another ranking of the magnetic orders.", "r²SCAN puts the filled 5f levels of plutonium too high and the empty ones too low, so the real gap may be much wider than r²SCAN's.", "The ground state's band edges weren't searched for again with spin–orbit coupling, so its gap with that may be too wide. The ground state's two gaps alone don't show whether spin–orbit coupling has inverted the bands.", "r²SCAN+rVV10 can choose the wrong magnetic order, or give one to a crystal that really has none."], "caution": "The crystal's structure or ground state is in some doubt; see the notes after the results.", "values": {"band_gap_eV": 1.48, "gap_type": "indirect", "least_direct_gap_eV": 1.66, "band_gap_with_spin_orbit_eV": null}, "structure": {"cell": {"a": 9.002, "b": 3.886, "c": 9.129, "beta": 100.89}, "sites": [["Tl", "2e", 0.1786, 0.25, 0.1681], ["Pu", "2e", 0.1784, 0.25, 0.6319], ["Ge", "2e", 0.5353, 0.25, 0.1239], ["S", "2e", 0.4892, 0.25, 0.7114], ["S", "2e", 0.7986, 0.25, 0.1435], ["S", "2e", 0.864, 0.25, 0.5868]], "relaxed_in": "r²SCAN+rVV10", "starting_structure": "a calculated one from the Alexandria database"}, "ground_state": {"method": "r²SCAN+rVV10", "program": "dft", "energy_above_hull_meV_per_atom": 88, "band_gap_eV": 0.64, "band_gap_with_spin_orbit_eV": 0.38, "magnetic_order": "antiferromagnetic"}, "notes_on_the_results": {"notes": ["The remaining notes are on the crystal's structure and ground state.", "The crystal's strongest bonds, judged by their lengths, formed layers before its relaxation, and now form a three-dimensional network.", "The ground state's moments on plutonium are the spins alone, without the orbital moments that spin–orbit coupling brings. The real moments on plutonium, and their order, may be quite different, or they may vanish.", "In its magnetic order, a distortion strains the crystal by up to 0.2% and shifts atoms by up to 0.02 Å, which is averaged out in the structure that is given."]}, "run_times": {"this_property": ["HSE06 single point with band energies, 2 runs (48 atoms, 4 k-points, bands at 8 k-points, spin-polarised): 2.7 to 3.1 h each on 32 vCPUs.", "PBEsol+U single point, 2 runs (48 atoms, 4 k-points, spin-polarised): 2.4 to 24 min each on 16 vCPUs (Intel Xeon).", "PBEsol+U search for the lowest filling of the orbitals (48 atoms, 4 k-points, spin-polarised, light settings): 6.1 min on 16 vCPUs (AMD EPYC).", "Together these used 194 vCPU-hours."]}}